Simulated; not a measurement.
{"formula": "Ba3Ga2Al3", "space_group": "P6_3/mmc", "property": "Raman spectrum", "method": {"name": "harmonic modes at Γ, from force constants by perturbation theory in r²SCAN", "program": "The DFT code, with our own scripts for the modes and their symmetries", "known_error": "In our tests on 8 metals, half of 23 measured Raman lines were met within 2.1%, but three were 13 to 15% off."}, "notes": ["The lines' areas aren't calculated.", "The k-points can move a metal's low modes far: in our tests a denser mesh raised one by half in one metal, and made a large imaginary one real in another."], "caution": "Some of these results are doubtful; see the notes after them.", "values": {"lines_allowed_by_symmetry": 10, "strongest_line_cm-1": null, "strongest_line_percent_of_area": null, "strongest_line_efficiency_1e-9_per_cm_per_sr": null, "total_efficiency_1e-9_per_cm_per_sr": null, "lines": [{"frequency_cm-1": 43, "symmetry": "E2g", "kinetic_energy_and_motion": "Ba 57%, Ga 25%, Al 18%"}, {"frequency_cm-1": 89, "symmetry": "E1g", "kinetic_energy_and_motion": "Ba 73%, Ga 27%"}, {"frequency_cm-1": 95, "symmetry": "A1g", "kinetic_energy_and_motion": "Ba 98%"}, {"frequency_cm-1": 111, "symmetry": "E2g", "kinetic_energy_and_motion": "Ga 56%, Ba 31%"}, {"frequency_cm-1": 119, "symmetry": "E1g", "kinetic_energy_and_motion": "Ga 67%, Ba 27%"}, {"frequency_cm-1": 130, "symmetry": "A1g", "kinetic_energy_and_motion": "Ga 87%"}, {"frequency_cm-1": 175, "symmetry": "E2g", "kinetic_energy_and_motion": "Al 82%"}, {"frequency_cm-1": 196, "symmetry": "E2g", "kinetic_energy_and_motion": "Al 87%"}, {"frequency_cm-1": 215, "symmetry": "E1g", "kinetic_energy_and_motion": "Al 93%"}, {"frequency_cm-1": 272, "symmetry": "A1g", "kinetic_energy_and_motion": "Al 89%"}], "optical_modes_by_where_symmetry_allows_them": {"Raman": "3A1g + 3E1g + 4E2g", "infrared": "3A2u + 4E1u", "neither Raman nor infrared": "A2g + 3B1g + B1u + 4B2u + 4E2u"}}, "structure": {"cell": {"a": 5.917, "c": 14.858}, "sites": [["Ba", "2a", 0, 0, 0], ["Ba", "4f", "1/3", "2/3", 0.1228], ["Ga", "4f", "1/3", "2/3", 0.6133], ["Al", "6h", 0.839, 0.678, 0.25]], "relaxed_in": "r²SCAN", "starting_structure": "a calculated one from the Materials Project"}, "ground_state": {"method": "r²SCAN", "program": "dft", "energy_above_hull_meV_per_atom": 0, "magnetic_order": "none"}, "notes_on_the_results": {"notes": ["In r²SCAN the crystal has no gap, so any laser would be in resonance.", "A separate calculation of its harmonic spectrum, by frozen waves, found no imaginary mode at its own wavevectors."]}, "run_times": {"this_property": ["r²SCAN DFPT Γ-point phonons with their ground state (16 atoms, 324 k-points): 24 min on 16 vCPUs (AMD EPYC)."]}}